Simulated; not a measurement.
{"material": "amorphous Zn₅₈In₄₂ oxide", "nominal_atomic_percent": {"In": 19.0, "O": 54.75, "Zn": 26.24}, "how_its_cells_were_made": "The learned potential PET-MAD-S 1.6 cooled 6 melts of about 102 atoms (starting temperature 2800 to 3300 K) at 62 to 72 K/ps, with its pressure corrected to DFT's, to 45% of their starting temperature, and then to 300 K in a few ps. VASP, in r²SCAN+rVV10 without spin, then relaxed each glass's atoms and volume at 0 K. Springs kept the hot anions from pairing. So fast a quench leaves more disorder than a real glass has, and the composition may really crystallise or unmix.", "cell": "Number 1 of 6. One cell's values scatter about the glass's.", "atoms_in_the_cell": {"In": 20, "O": 57, "Zn": 27}, "structure": {"method": "A learned potential's quench, last relaxed in r²SCAN+rVV10 by our DFT code.", "cubic_cell_side_angstrom": 10.942, "positions_angstrom": {"In": [[0.72, 2.42, 1.2], [9.05, 7.67, 7.38], [9.51, 7.25, 10.4], [0.06, 4.42, 9.68], [6.97, 10.85, 2.62], [3.3, 1.32, 3.46], [6.16, 7.27, 9.52], [5.28, 2.03, 8.21], [10.38, 1.5, 7.85], [1.68, 7.27, 1.19], [10.77, 3.54, 4.8], [3.37, 4.95, 9.58], [6.64, 8.23, 5.31], [8.16, 5.58, 4.79], [8.24, 2.16, 10.54], [10.85, 9.92, 2.18], [2.59, 6.12, 4.01], [7.49, 2.38, 5.71], [2.43, 4.1, 6.62], [8.23, 4.61, 7.94]], "O": [[7.12, 7.06, 3.69], [1.6, 3.02, 10.17], [2.02, 10.55, 2.79], [0.37, 7.98, 2.89], [6.27, 0.81, 6.77], [3.69, 0.54, 10.75], [9.05, 1.02, 6.36], [6.09, 6.73, 0.68], [2.53, 8.46, 8.08], [3.33, 6.56, 0.03], [1.65, 5.25, 8.32], [3.24, 7.8, 2.68], [6.78, 9.54, 0.96], [9.72, 5.91, 8.6], [8.94, 6.51, 1.34], [2.25, 7.77, 5.27], [7.2, 6.35, 6.62], [9.03, 3.91, 6.0], [3.98, 5.52, 5.87], [7.99, 8.2, 9.26], [10.01, 3.5, 0.46], [1.26, 4.95, 5.14], [6.99, 5.28, 9.47], [8.73, 0.37, 9.24], [0.32, 9.83, 5.67], [4.98, 8.78, 6.49], [10.71, 8.49, 8.49], [5.23, 1.41, 2.39], [3.5, 2.72, 5.1], [5.01, 9.1, 9.55], [0.95, 2.41, 6.55], [4.4, 3.97, 0.2], [9.91, 9.11, 0.39], [3.34, 10.88, 5.07], [7.28, 3.52, 1.12], [0.49, 0.42, 0.69], [6.15, 1.53, 10.07], [6.63, 3.99, 4.42], [9.42, 3.07, 8.87], [0.88, 0.25, 8.64], [3.57, 0.71, 7.89], [8.42, 0.84, 1.19], [1.84, 9.02, 0.01], [1.44, 5.43, 2.25], [8.11, 9.31, 6.41], [4.56, 6.4, 8.43], [0.48, 6.38, 10.56], [9.55, 4.76, 3.41], [6.01, 9.81, 4.08], [0.04, 2.18, 3.24], [2.68, 2.48, 1.88], [3.8, 3.49, 8.12], [6.52, 3.51, 7.28], [9.2, 10.31, 3.36], [7.65, 1.59, 3.79], [9.7, 6.98, 5.51], [4.22, 5.19, 2.97]], "Zn": [[4.15, 9.81, 7.93], [8.35, 10.13, 10.79], [4.74, 4.17, 4.56], [3.05, 4.37, 1.66], [5.19, 10.68, 5.58], [0.23, 9.98, 10.06], [9.46, 10.35, 5.27], [7.37, 7.64, 1.86], [10.47, 6.28, 2.71], [5.51, 5.23, 7.16], [6.55, 2.89, 2.79], [2.74, 9.23, 4.04], [5.52, 10.59, 10.67], [2.39, 1.38, 9.4], [7.81, 10.8, 7.62], [4.55, 2.09, 0.63], [4.6, 6.83, 1.8], [2.44, 10.64, 0.93], [0.29, 7.97, 5.01], [9.34, 1.37, 2.87], [3.29, 8.23, 9.92], [1.06, 9.6, 7.38], [6.18, 4.79, 0.2], [8.84, 4.55, 1.59], [3.59, 7.35, 6.74], [1.03, 7.04, 8.63], [2.5, 1.2, 6.28]]}}, "density": {"method": "The volume that VASP's r²SCAN+rVV10 gave after the learned potential's quench.", "known_error": "It was 4% from the measured density (root mean square) in 45 oxide glasses and dense films.", "g_per_cm3": 6.3}, "thermal_conductivity": {"method": "Calculated by the harmonic theory of Allen and Feldman, in r²SCAN+rVV10 without spin, by our plane-wave PAW DFT code. That relaxed the cell's atoms again at its volume, to 0.003 eV/Å, and found its force constants by perturbation theory, at 500 eV and Γ. They were interpolated to 4×4×4 wavevectors, with the long-ranged forces of the Born charges. A mode's diffusivity sums its couplings to the others by the heat flux, and we gave that sum's delta function a Gaussian's standard deviation of 0.91 meV, which is four spacings of the lower half of the modes. The modes have Bose–Einstein statistics, and the structure is frozen at every temperature. Anharmonicity, the long free paths of sound waves, any electrons' heat and a film's interfaces are left out.", "known_error": "It usually reads low, and it failed its check on films. For about 55 bulk oxide glasses at room temperature, it gave a median 0.8 of the measured value, and 0.65 to 1.1 for eight in ten. About a quarter of those were measured as diffusivities, which we multiplied by our own heat capacities. For 19 oxide and nitride films the median was 0.8 too, but that range was 0.5 to 1.6, and it predicted the changes between one laboratory's films no better than assuming none. In–Zn and In–Ga–Zn oxides read 0.45 to 0.75, and no oxide of Hf or Zr could be checked. Other temperatures are nearly unchecked, and the cold values can be much lower still, as Si₃N₄'s was at 100 K.", "at_300_k_w_per_m_k": 0.816, "along_x_y_and_z_at_300_k_w_per_m_k": [0.776, 0.842, 0.83], "by_temperature_w_per_m_k": {"100 K": 0.475, "150 K": 0.615, "200 K": 0.709, "250 K": 0.773, "300 K": 0.816, "400 K": 0.867, "500 K": 0.894, "600 K": 0.91}}, "dielectric_response": {"method": "Perturbation theory in r²SCAN+rVV10 by our DFT code, on a shifted 2×2×2 mesh, with the ions' part from the harmonic modes at Γ. One soft mode can dominate that part in a cell.", "known_error": "These weren't themselves checked against measurements. In 356 oxide cells both constants were a median 2% above those of a method in VASP, whose static constant erred by about 25% against measured oxides. That one was 1.6 to 1.8 times too high for five of nine films with much La or Zr, and only 0.4 to 0.6 of the four highest measured constants, those of Nb₂O₅, SrTa₂O₆, LaLuO₃ and a bismuth borate.", "electronic_dielectric_constant": 4.52, "static_dielectric_constant": 16.2, "mean_born_charges_e": {"In": 3.22, "O": -2.14, "Zn": 2.13}}, "run_times": ["r²SCAN+rVV10 relaxation, perturbation theory with a field and Allen–Feldman sums in our DFT code (104 atoms): 680 s on 16 vCPUs (AMD EPYC)."]}